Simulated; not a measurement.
{"formula": "Ca2PdAl6", "space_group": "P-3m1", "property": "electric field gradients and quadrupole couplings", "method": {"name": "r²SCAN", "program": "our DFT code", "known_error": "In our tests on 74 crystals, 83 quadrupole couplings of various elements lay typically 10% from the measured ones, and within 25% four times in five, though small ones can be far off."}, "notes": ["The gradients are for atoms at rest. Vzz is the tensor's principal value of largest size. A coupling is the size of eQVzz/h, for the isotope's tabulated quadrupole moment Q (Stone, IAEA, INDC(NDS)-0833, 2021).", "The gradient at Pd is what is left of large parts that cancel. In our repeats of gradients over 0.3 × 10²¹ V/m² that passed our other checks, our DFT code's and VASP's sizes differed by over a quarter at 3 of 36 sites of Pd and 12 of 55 of Pt."], "caution": "Some of these results are doubtful; see the notes after them.", "values": {"sites": {"Ca": {"Vzz_1e21_V_per_m2": 1.55, "asymmetry": 0.0, "isotope": "43Ca", "quadrupole_coupling_size_MHz": 1.53, "highest_NQR_line_MHz": 0.327}, "Pd": {"Vzz_1e21_V_per_m2": -2.18, "asymmetry": 0.0, "isotope": "105Pd", "quadrupole_coupling_size_MHz": 34.7, "highest_NQR_line_MHz": 10.4}, "Al": {"Vzz_1e21_V_per_m2": -1.47, "asymmetry": 0.38, "Vzz_axis": "at 48° to its shortest bond (to Pd)", "isotope": "27Al", "quadrupole_coupling_size_MHz": 5.2, "highest_NQR_line_MHz": 1.52}}}, "structure": {"cell": {"a": 5.729, "c": 6.205}, "sites": [["Ca", "2d", "1/3", "2/3", 0.1207], ["Pd", "1a", 0, 0, 0], ["Al", "6i", 0.1675, 0.8325, 0.6712]], "relaxed_in": "r²SCAN", "starting_structure": "a calculated one from the Alexandria database"}, "ground_state": {"method": "r²SCAN", "program": "our DFT code", "energy_above_hull_meV_per_atom": 90, "magnetic_order": "none"}, "notes_on_the_results": {"notes": ["By Löwdin's projections, Al's p orbital along the axis of Vzz holds 0.82 electrons, and the two across it 0.72 each on average. These counts move charge from anions to cations, so they compare only between sites with like neighbours, and to about 0.03 electron. In our tests an imbalance of under 0.2 electron followed the gradient poorly.", "At Ca and Pd, a coarser mesh of k-points may change the gradient by up to a quarter, or by 0.04 × 10²¹ V/m² where it is small."]}, "run_times": {"this_property": ["Our DFT code, r²SCAN single point with electric field gradients, 2 runs (9 atoms): 10 s (1,152 k-points) and 16 s (2,548 k-points) on 16 vCPUs (Intel Xeon).", "Our DFT code, r²SCAN single point (9 atoms, 600 k-points): 27 s on 4 vCPUs (Intel Xeon).", "Together these used 8.7 vCPU-minutes."]}}